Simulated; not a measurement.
{"formula": "Sr2MgSbO6", "space_group": "R-3", "property": "band gap", "method": {"name": "HSE06, without phonons or spin–orbit coupling", "program": "dft", "known_error": "In our tests HSE06 and r²SCAN disagreed on which magnets are half-metals, as on Co₂MnSi and Co₂FeSi, and we have no test of one spin's gap against measurement."}, "notes": ["HSE06 exaggerates a metal's splitting of the spins, and can make a half-metal of one that really has no such gap, or no moments.", "The calculation keeps the crystal's symmetry, so it could miss a gap that needs orbitals or charges to order, or atoms to pair.", "The remaining notes are on the crystal's structure and ground state.", "r²SCAN can give a metal moments that are too large, or that the real one lacks, and can choose the wrong order."], "caution": "The crystal's structure or ground state is in some doubt; see the notes after the results.", "structure": {"cell": {"a": 5.663, "c": 13.779}, "sites": [["Sr", "6c", 0, 0, 0.2499], ["Mg", "3a", 0, 0, 0], ["Sb", "3b", 0, 0, 0.5], ["O", "18f", 0.0071, 0.4711, 0.2485]], "relaxed_in": "r²SCAN", "starting_structure": "a calculated one from the Alexandria database"}, "values": {"band_gap_eV": 0.0, "gap_of_one_spin_eV": 5.43, "sizes_of_the_largest_moments_within_atomic_spheres_μB": {"O": 0.22}}, "ground_state": {"method": "r²SCAN", "program": "dft", "energy_above_hull_meV_per_atom": 36, "band_gap_eV": 0.0, "band_gap_with_spin_orbit_eV": 0.0, "magnetic_order": "ferromagnetic"}, "notes_on_the_results": {"notes": ["It is a half-metal in HSE06: the majority spin has a gap of 5.43 eV, with the Fermi level about 0.2 eV above the gap's lower edge.", "In r²SCAN it is a half-metal too.", "The remaining notes are on the crystal's structure and ground state.", "The crystal's relaxation began in space group P-1 with 10 atoms in the primitive cell, and ended within 0.03 Å of the higher symmetry of space group R-3.", "The crystal's carriers and moments are those of holes in its anions' p bands. A functional without exact exchange spreads such holes too far, and so can a hybrid on the same symmetric structure. A real crystal would probably trap them, on single anions or in bonds between two, and not be a magnetic metal."]}, "run_times": {"this_property": ["HSE06 single point with band energies (10 atoms, 5×5×5 k-mesh, bands at 15 k-points, spin-polarised): 1.8 min on 16 vCPUs (AMD EPYC)."]}}